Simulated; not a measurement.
{"formula": "Y4ZnSeS2", "space_group": "P2/m", "property": "band gap", "method": {"name": "HSE06, without phonons or spin–orbit coupling", "program": "dft", "known_error": "In our tests HSE06 closed several narrow gaps, of up to 0.3 eV, and an optical one of 0.75 eV. A zero can also be false where the real crystal has a lower symmetry."}, "notes": ["The calculation keeps the crystal's symmetry, so it could miss a gap that needs orbitals or charges to order, or atoms to pair."], "values": {"band_gap_eV": 0.0}, "structure": {"cell": {"a": 7.012, "b": 3.928, "c": 6.995, "beta": 108.59}, "sites": [["Y", "2m", 0.2393, 0, 0.7426], ["Y", "2n", 0.2487, 0.5, 0.2549], ["Zn", "1a", 0, 0, 0], ["Se", "1e", 0.5, 0.5, 0], ["S", "1f", 0, 0.5, 0.5], ["S", "1g", 0.5, 0, 0.5]], "relaxed_in": "r²SCAN", "starting_structure": "a calculated one from the Alexandria database"}, "ground_state": {"method": "r²SCAN", "program": "dft", "energy_above_hull_meV_per_atom": 34, "band_gap_eV": 0.0, "magnetic_order": "none"}, "run_times": {"this_property": ["HSE06 single point with band energies (8 atoms, 80 k-points, bands at 13 k-points): 22 s on 16 vCPUs (AMD EPYC)."]}}